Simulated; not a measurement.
{"formula": "CeAl4C4", "space_group": "I4/m", "property": "spin–orbit splittings at the band edges", "method": {"name": "r²SCAN with spin–orbit coupling", "program": "dft", "known_error": "In our tests on 11 semiconductors with no atom heavier than tellurium, r²SCAN's split-off energies were typically 5% under the measured ones (in Carrier and Wei, arXiv:cond-mat/0403409), while its gaps are usually too narrow, and its spin splittings have had only one test against measurement (Sakano et al., arXiv:1205.3005)."}, "notes": ["The bands, and so the gap, were made self-consistent with spin–orbit coupling, with no atom moved.", "The crystal has an inversion, which with time reversal keeps every level twofold, so no band's spins are split.", "Coordinates of k are in the reciprocal axes of the conventional cell.", "The remaining notes are on the crystal's structure and ground state.", "r²SCAN leaves the 4f electron of trivalent Ce at the Fermi level, which can make an insulator a metal. A partly filled 4f shell has several states in r²SCAN, and a calculation can end in one that is up to 0.1 eV per atom above the lowest."], "values": {"r²SCAN_gap_without_the_coupling_eV": 0.59, "r²SCAN_gap_with_the_coupling_eV": 0.57, "valence_top_at": "Γ", "conduction_bottom_at": "near k = (0.58, 0, 0)", "valence_spin_splitting_meV": 0, "valence_spin_splitting_coefficient_α_eV_Å": 0, "conduction_spin_splitting_meV": 0, "conduction_spin_splitting_coefficient_α_eV_Å": 0}, "structure": {"cell": {"a": 8.178, "c": 3.315}, "sites": [["Ce", "2a", 0, 0, 0], ["Al", "8h", 0.1807, 0.358, 0], ["C", "8h", 0.2479, 0.589, 0]], "relaxed_in": "r²SCAN", "starting_structure": "a guess, made by putting other elements into another crystal's structure, and relaxing or resizing it with learned potentials"}, "ground_state": {"method": "r²SCAN", "program": "dft", "energy_above_hull_meV_per_atom": 20, "magnetic_order": "none"}, "notes_on_the_results": {"notes": ["Without the coupling, neither edge is a threefold level that lies clear of the other bands, so no split-off energy is given.", "The remaining notes are on the crystal's structure and ground state.", "At its size, the gap in r²SCAN is typically 20 to 40% too narrow, by our tests, and can be under half the real one."]}, "run_times": {"this_property": ["r²SCAN+SOC single point with band energies (9 atoms, 160 k-points, with a search for the band edges over many further k-points): 8 s on 16 vCPUs (Intel Xeon)."]}}